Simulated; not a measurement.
{"formula": "CaAu4Al2", "space_group": "I4/mmm", "property": "optical response and colour of a metal", "method": {"name": "r²SCAN", "program": "dft", "known_error": "In our tests on 21 metals, its reflectance near 633 nm missed the measured one by 4 percentage points in the median, but by 19 to 28 in copper, TiN and AuAl₂, and in an earlier test by 38 in VN."}, "notes": ["The spectrum is that of independent particles, without local fields or spin–orbit coupling. The free electrons' damping isn't calculated, but taken as 0.1 eV. The transitions between bands are smeared by 0.1 eV, and their lifetimes, which would smooth peaks and dips, are left out.", "A reflectance is a flat surface's at normal incidence, and the colour is that of its mirror reflection in daylight. They and ε are means over polarisations. The film is free-standing and has that mean ε, and the sunlight is AM1.5G. The sphere is far smaller than the wavelength, and a value for a range is a mean over photon energy.", "r²SCAN puts the filled d bands of Au too high, so any transitions from them begin too low, in a true metal by some tenths of an eV.", "The lowest plasmon is taken as the first energy at which ε₁ rises through zero with an ε₂ under 2, or under 5 if that zero is sharp. The strongest peak of energy loss can lie far higher. Over 8 eV ε₁ often grazes zero, so the plasmon can be many eV wide, and another zero could have counted. Its energy hasn't been tested against measurement."], "values": {"unscreened_plasma_energy_of_free_electrons_eV": 5.73, "least_unscreened_plasma_energy_over_polarisations_eV": 5.13, "polarisation_of_plasmon_and_onset": "across c", "lowest_plasmon_eV": 11.82, "interband_onset_eV": null, "reflectance_percent": {"450 nm": 59, "550 nm": 66, "633 nm": 68, "650 nm": 69}, "permittivity_at_633_nm": {"ε1": -14, "ε2": 20}, "interband_ε2": {"0.5 eV": 74, "0.75 eV": 49, "1 eV": 40, "1.25 eV": 29, "1.5 eV": 27, "2 eV": 18, "3 eV": 10, "5 eV": 5.2}, "plasmonic_quality_−ε1/ε2_at_633_nm": 0.71, "colour_CIELAB": {"L*": 85, "a*": 0, "b*": 6, "C*": 6}, "sunlight_absorbed_by_an_opaque_piece_percent": 31, "daylight_through_a_10_nm_film_percent": 25, "width_of_hyperbolic_range_eV": 0.0, "absorption_of_a_small_sphere_in_water_um2_per_um3": {"400 to 700 nm": 18, "700 to 1350 nm": 4.2}, "mean_interband_ε2_from_800_to_2500_nm": 41}, "structure": {"cell": {"a": 6.851, "c": 5.442}, "sites": [["Ca", "2a", 0, 0, 0], ["Au", "8h", 0.2971, 0.2971, 0], ["Al", "4d", 0, 0.5, 0.25]], "relaxed_in": "r²SCAN", "starting_structure": "a calculated one from the Open Quantum Materials Database"}, "ground_state": {"method": "r²SCAN", "program": "dft", "energy_above_hull_meV_per_atom": 29, "magnetic_order": "none"}, "notes_on_the_results": {"notes": ["The free electrons' plasma energy is 5.73 eV (6.0 across c and 5.1 along c). The plasmon is given for light polarised across c, where the crystal conducts best. That polarisation's ε₁ first rises through zero at 9.28 eV, but with an ε₂ of 2.7 that is too damped to count as a plasmon. With such a loss a zero counts only if its width is under a fifth of its energy, and this one's width is 7.03 eV. The lowest zero that is sharp, or has little loss, is the plasmon at 11.82 eV.", "For light polarised across c, the ε₂ of the transitions between bands is already over 1 at 0.3 eV, the lowest energy that is looked at, so no onset is given. A clear window, in which it stays under 1 just above the plasmon, is looked for only where the plasmon lies under 5 eV.", "At 633 nm, by axis, ε is −18 + 22i across c and −5.9 + 16i along c. Depending on the polarisation, it reflects 73% across c and 59% along c, a contrast of 15 points by the unrounded values.", "The absorption of a small sphere of it in water has no strong, clear peak between 0.5 and 5 eV, but rises to 93 μm² per μm³ by 5 eV. The sphere's plasmon needs ε₁ near −3.5 and a small ε₂.", "From 7.88 eV to 8 eV, the highest that is looked at, ε₁ is negative for one polarisation and positive for another. But to count as hyperbolic it has to be larger in size than ε₂ in both, and no such range is 0.05 eV wide. Within that stretch it comes nearest at 7.99 eV, where ε is −0.44 + 3.3i across c and 0.11 + 3.0i along c."]}, "run_times": {"this_property": ["r²SCAN single point with independent-particle optics (7 atoms, 8×8×8 k-mesh, 91 bands, k·p interpolation between the k-points): 49 s on 4 vCPUs (AMD EPYC)."]}}